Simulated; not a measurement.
{"formula": "Mg7In", "space_group": "I4/mmm", "property": "relaxed structure and formation energy", "method": {"name": "r²SCAN", "program": "dft", "known_error": "On alloys and other crystals with few anions or none in our tests, it missed measured formation enthalpies by 0.05 eV per atom and volumes by 1.5% on average. Its competing phases and elements may have used one too. Put on one zero, their energies agreed within 0.13 meV per atom in nine of ten, but about one magnetic run in fifty ended in another state."}, "notes": ["A learned potential took the relaxation's first steps, and DFT finished it. No distortion of lower symmetry was looked for, except any that an order of spins or orbitals brings, so the crystal may be unstable against one.", "The hull is built from a list of measured and predicted phases of these elements, in the same method. Most of those were relaxed by a learned potential and then loosely by DFT, which in a few left the potential's cell as it was.", "The states at the Fermi level are averaged over about 0.1 eV.", "A label such as Mg1 counts that element's sites, in the structure's order.", "The formation energy is relative to hcp Mg and tetragonal In.", "Our list of phases has no other structure of this formula, so none was compared."], "values": {"formation_energy_eV_per_atom": -0.045, "energy_above_hull_meV_per_atom": 10, "cohesive_energy_eV_per_atom": 1.84, "band_gap_eV": 0.0, "states_at_fermi_level_per_eV_per_atom": 0.36, "unenhanced_sommerfeld_coefficient_mJ_per_K2_per_mol_of_atoms": 0.86, "density_g_per_cm3": 2.63, "volume_Å3_per_atom": 22.47, "magnetic_order": "none", "dimensions_of_bonding": 3, "is_polar": false, "nearest_neighbours_Å": {"Mg–In": 3.15, "Mg–Mg": 3.15}, "neighbours": {"Mg1": "8 Mg at 3.15 Å and 4 In at 3.16 Å [cuboctahedron]", "Mg2": "12 Mg (4 at 3.16, 4 at 3.17 and 4 at 3.22 Å) [cuboctahedron]", "Mg3": "10 Mg at 3.15 to 3.22 Å and 2 In at 3.15 Å [cuboctahedron]", "In": "12 Mg (8 at 3.15 and 4 at 3.16 Å) [cuboctahedron]"}, "lowest_mixture_of_other_formulas": [{"formula": "Mg3In", "space_group": "Pm-3m", "share_of_atoms": 0.5, "formation_energy_eV_per_atom": -0.111, "structure_is_from": "the Materials Project"}, {"formula": "Mg", "share_of_atoms": 0.5}], "energy_above_that_mixture_meV_per_atom": 10}, "structure": {"cell": {"a": 4.467, "c": 18.014}, "sites": [["Mg", "2a", 0, 0, 0], ["Mg", "4e", 0, 0, 0.2481], ["Mg", "8g", 0, 0.5, 0.1234], ["In", "2b", 0, 0, 0.5]], "relaxed_in": "r²SCAN", "before_relaxation": {"source": "a calculated one from the Alexandria database", "space_group": "I4/mmm", "cell": {"a": 4.474, "c": 18.353}, "sites": [["Mg", "2a", 0, 0, 0], ["Mg", "4e", 0, 0, 0.2488], ["Mg", "8g", 0, 0.5, 0.1239], ["In", "2b", 0, 0, 0.5]]}}, "notes_on_the_results": {"notes": ["The relaxed crystal is itself among the listed phases, one from Alexandria.", "No moments survive from a start with parallel spins."]}, "run_times": {"relaxation_and_ground_state": ["The learned potential PET-MAD, first guess at the structure, which DFT may not use (8 atoms): 11 s on 4 vCPUs (Intel Xeon).", "r²SCAN single point, 4 runs (8 atoms): from 6 s (243 k-points, light settings) to 13 s (243 k-points, spin-polarised, light settings) on 4 vCPUs (AMD EPYC), summing to 38 s.", "r²SCAN relaxation (8 atoms, 243 k-points, 5 steps): 16 s on 4 vCPUs (AMD EPYC).", "r²SCAN relaxation (8 atoms, 512 k-points, 4 steps): 7 s on 16 vCPUs (AMD EPYC).", "r²SCAN single point with band energies (8 atoms, 243 k-points, bands at 127 k-points): 17 s on 4 vCPUs (AMD EPYC).", "Together these used 7.3 vCPU-minutes."]}}